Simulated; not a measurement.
{"formula": "La2CuNiO6", "space_group": "R-3", "property": "plasma frequency and Fermi velocity", "method": {"name": "r²SCAN+U (U = 3 eV on Cu and 2.4 eV on Ni)", "program": "The DFT code and BoltzTraP2 26.3.1", "known_error": "In our tests on 28 metals, its plasma frequencies missed the measured ones by 13% in the median and were mostly too high, most of all in the magnets Fe and FeSn, at 1.7 and 2.6 times the measured."}, "notes": ["BoltzTraP2 interpolated the bands from 868 irreducible k-points. The sums over the Fermi surface are at 300 K, without spin–orbit coupling. The plasma frequency is Drude's, unscreened. All electrons are taken to have one mean free path λ, which isn't calculated. Correlations that make electrons heavier are left out.", "These figures depend on the U, and this method can leave a real Mott insulator metallic.", "These are the figures of the magnetic order that is given, and can change much with that order.", "The remaining notes are on the crystal's structure and ground state.", "r²SCAN+U can choose the wrong magnetic order, or give one to a crystal that really has none."], "caution": "The crystal's structure or ground state is in some doubt; see the notes after the results.", "structure": {"cell": {"a": 5.492, "c": 13.134}, "sites": [["La", "6c", 0, 0, 0.2504], ["Cu", "3a", 0, 0, 0], ["Ni", "3b", 0, 0, 0.5], ["O", "18f", -0.0078, 0.4422, 0.7511]], "relaxed_in": "r²SCAN+U (U = 3 eV on Cu and 2.4 eV on Ni)", "starting_structure": "a calculated one from the Alexandria database"}, "values": {"plasma_frequency_eV": 2.8, "rms_fermi_velocity_1e5_m_per_s": 5.04, "resistivity_times_mean_free_path_1e-16_ohm_m2": 31.8, "lowest_plasma_frequency_eV": 2.79, "highest_plasma_frequency_eV": 2.82, "resistivity_times_mean_free_path_along_best_axis_1e-16_ohm_m2": 31.5, "resistivity_times_mean_free_path_along_worst_axis_1e-16_ohm_m2": 32.0, "spin_polarisation_of_current_percent": -100}, "ground_state": {"method": "r²SCAN+U", "program": "dft", "energy_above_hull_meV_per_atom": 23, "magnetic_order": "ferrimagnetic"}, "notes_on_the_results": {"notes": ["The plasma frequency is 2.79 eV in the ab plane and 2.82 along c, with a root mean square of 2.80.", "The resistivity times λ is 32.0 × 10⁻¹⁶ Ω m² in the ab plane and 31.5 along c, with a harmonic mean of 31.8.", "The mean plasma frequency is 0.00 eV for the majority spin and 2.80 eV for the minority spin, which add in squares. In these sums the two spins have 0.00 and 0.14 states per eV and atom. With one relaxation time, the current's spin polarisation is 100%, in favour of the minority spin.", "The remaining notes are on the crystal's structure and ground state.", "The crystal comes out as a metal with its U, which suits insulators: a U favours moments, and an order of charges or orbitals that would open a gap can be missed."]}, "run_times": {"this_property": ["r²SCAN+U single point with band energies, 4 runs (10 atoms, 810 k-points, spin-polarised): from 46 s (bands at 365 k-points) to 56 s (bands at 434 k-points) on 16 vCPUs (AMD EPYC), summing to 3.5 min.", "BoltzTraP2, band interpolation and Boltzmann transport, 2 runs (10 atoms, 4 bands): 5 s (365 irreducible k-points) and 7 s (868 irreducible k-points) on 4 vCPUs (AMD EPYC).", "Together these used 56 vCPU-minutes."]}}